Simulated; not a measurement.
{"material": "amorphous Mg₀.₈Si₀.₂O₁.₂ on Si", "family": "amorphous insulators on silicon, germanium and other cubic channels", "design": {"channel": "Si", "host": "Mg", "guest": "Si", "share": 0.2, "nitrogen": 0}, "what": "one periodic stack of amorphous Mg₀.₈Si₀.₂O₁.₂ and Si(001), with two interfaces", "formula": "Mg52O94Si101", "method": "A stack is periodic, with two abrupt interfaces on Si(001), and has no native oxide, interlayer, hydrogen or fixed charge. The insulator has just enough extra anions to take the electrons of the faces' cut bonds. The insulator was melted and quenched between the faces by the learned potential PET-MAD, with every mass set to 25 u, under restraints that keep the channel whole, its back bonds free of anions, the anions apart and the film unpolarised. Then r²SCAN relaxed it for up to about eight steps at one k-point, with the channel's inner planes held, and lined up the two sides by the potentials at their atoms. The insulator's edges are medians over 6 cells of the glass alone, which PET-MAD quenched and r²SCAN relaxed. They are from PBE0 with 1/ε∞ of exact exchange, in one snapshot of PET-MAD's zero-point and 300 K vibrations. The channel's edges are HSE06's at r²SCAN's lattice, with the valence edge raised as spin–orbit coupling raises r²SCAN's. The code is our DFT code, but for the channel's lattice and spin–orbit shift and the glass's ε∞, which are VASP's.", "check_against_measurements": {"summary": "This method failed its check, against internal photoemission from one group on 12 channels and photoemission from seven groups on silicon. Between channels, a change in the insulator's conduction edge over the channel's valence edge was 0.68 eV off (root mean square), where 0.5 was allowed and predicting no change gives 0.70. A change of insulator was 0.69 eV off for electrons, against 0.64, and 0.87 for holes, against 0.92. Without silica, both were about twice as far off as predicting no change. Against internal photoemission, the conduction edges of insulators other than silica lay 0.5 eV too low on silicon, on average, and 0.5 eV too high on germanium. Barriers for holes were 0.7 eV too high on average, and Al₂O₃'s and HfO₂'s on silicon 0.9 to 2.3 eV too high. Nine of the alloy channels weren't compared, SiGe among them. The channel's gap, which the barrier for electrons subtracts, is unchecked, as are the density, the permittivity and the bonds.", "properties": {}}, "caveats": ["The potential feels no long-range field, and it sets where the ions near the interface end up, and so the interface's dipole. Melting eight pairs again in r²SCAN moved their mean barriers by up to 0.7 eV, and the standard errors leave that out.", "A stack has a gap if r²SCAN gives it over 0.3 eV at its one k-point. The others are averaged in, and the mean is unsound if they are the majority.", "By our own rule, a cell is partly crystallised if its cations' strongest Bragg peak is over half a perfect crystal's. Glassy ones have 0.15 to 0.4 of it, and some lie between.", "The hybrid's gaps of these glasses can miss those of real films by about 2 eV either way. Silica's is 9.9 eV against a measured 8.9 (Afanas'ev and Stesmans, 2000)."], "against_photoemission": "This very pair wasn't compared. In the check's MgO on Si, the insulator's conduction edge over the channel's valence edge is 0.80 eV below one group's measured value, and the barrier for holes is 0.31 eV above what follows from that group's gap of the insulator. This design may miss by another amount.", "this_stack": {"electron_barrier_ev": 0.904, "hole_barrier_ev": 4.592, "r2scan_gap_at_one_k_point_ev": 1.255}, "mean_of_all_stacks": {"electron_barrier_ev": 1.519, "hole_barrier_ev": 3.977, "percent_with_a_gap": 100.0}, "partly_crystallised": false, "strongest_bragg_peak_of_the_cations": 0.166, "mean_atom_of_the_channel_faces": {"bonds_to_insulator_anions": 2.0, "bonds_to_insulator_cations": 0.188, "bonds_along_the_face": 0.0, "share_with_under_four_bonds": 0.0}, "largest_force_left_ev_angstrom": 0.092, "quench_ps": 13.8, "structure_from_learned_potential": {"lattice_angstrom": [[10.88, 0.0, 0.0], [0.0, 10.88, 0.0], [0.0, 0.0, 31.749]], "sites_fractional": [["Si", 0.0291, 0.0098, 0.4324], ["Si", 0.2247, 0.2322, 0.4312], ["Si", 0.9725, 0.5062, 0.4304], ["Si", 0.2749, 0.7699, 0.4254], ["Si", 0.4726, 0.9914, 0.4314], ["Si", 0.7855, 0.2733, 0.4328], ["Si", 0.5188, 0.52, 0.421], ["Si", 0.7179, 0.7336, 0.4306], ["Si", 0.1217, 0.3853, 0.3901], ["Si", 0.368, 0.1281, 0.3868], ["Si", 0.1278, 0.8758, 0.3854], ["Si", 0.3807, 0.6327, 0.3802], ["Si", 0.6348, 0.3698, 0.3873], ["Si", 0.8834, 0.1238, 0.39], ["Si", 0.6203, 0.8849, 0.3889], ["Si", 0.8625, 0.6318, 0.3852], ["Si", 0.0024, 0.2535, 0.3449], ["Si", 0.2501, 0.0016, 0.3422], ["Si", 0.9988, 0.7507, 0.3437], ["Si", 0.2489, 0.5004, 0.3435], ["Si", 0.5006, 0.2496, 0.3446], ["Si", 0.7525, 0.0034, 0.3456], ["Si", 0.5076, 0.7588, 0.3412], ["Si", 0.7488, 0.4988, 0.3421], ["Si", 0.125, 0.125, 0.2998], ["Si", 0.375, 0.375, 0.2998], ["Si", 0.125, 0.625, 0.2998], ["Si", 0.375, 0.875, 0.2998], ["Si", 0.625, 0.125, 0.2998], ["Si", 0.875, 0.375, 0.2998], ["Si", 0.625, 0.625, 0.2998], ["Si", 0.875, 0.875, 0.2998], ["Si", 0.0, 0.0, 0.257], ["Si", 0.25, 0.25, 0.257], ["Si", 0.0, 0.5, 0.257], ["Si", 0.25, 0.75, 0.257], ["Si", 0.5, 0.0, 0.257], ["Si", 0.75, 0.25, 0.257], ["Si", 0.5, 0.5, 0.257], ["Si", 0.75, 0.75, 0.257], ["Si", 0.125, 0.375, 0.2142], ["Si", 0.375, 0.125, 0.2142], ["Si", 0.125, 0.875, 0.2142], ["Si", 0.375, 0.625, 0.2142], ["Si", 0.625, 0.375, 0.2142], ["Si", 0.875, 0.125, 0.2142], ["Si", 0.625, 0.875, 0.2142], ["Si", 0.875, 0.625, 0.2142], ["Si", 0.0, 0.25, 0.1713], ["Si", 0.25, 0.0, 0.1713], ["Si", 0.0, 0.75, 0.1713], ["Si", 0.25, 0.5, 0.1713], ["Si", 0.5, 0.25, 0.1713], ["Si", 0.75, 0.0, 0.1713], ["Si", 0.5, 0.75, 0.1713], ["Si", 0.75, 0.5, 0.1713], ["Si", 0.125, 0.125, 0.1285], ["Si", 0.375, 0.375, 0.1285], ["Si", 0.125, 0.625, 0.1285], ["Si", 0.375, 0.875, 0.1285], ["Si", 0.625, 0.125, 0.1285], ["Si", 0.875, 0.375, 0.1285], ["Si", 0.625, 0.625, 0.1285], ["Si", 0.875, 0.875, 0.1285], ["Si", 0.0011, 0.005, 0.0873], ["Si", 0.2544, 0.2442, 0.0836], ["Si", 0.0032, 0.498, 0.0829], ["Si", 0.2503, 0.746, 0.0862], ["Si", 0.5062, 0.0005, 0.0845], ["Si", 0.7495, 0.2506, 0.084], ["Si", 0.4986, 0.5025, 0.0845], ["Si", 0.7537, 0.7448, 0.0832], ["Si", 0.1271, 0.3652, 0.0398], ["Si", 0.3949, 0.1325, 0.0389], ["Si", 0.1333, 0.8853, 0.0472], ["Si", 0.3641, 0.6174, 0.0405], ["Si", 0.6314, 0.3864, 0.041], ["Si", 0.8835, 0.1276, 0.0421], ["Si", 0.6273, 0.8719, 0.0409], ["Si", 0.8847, 0.626, 0.0367], ["Si", 0.9797, 0.2721, 0.9936], ["Si", 0.2794, 0.9845, 0.0038], ["Si", 0.0054, 0.7796, 0.0009], ["Si", 0.2651, 0.4628, 0.9941], ["Si", 0.5005, 0.285, 0.9939], ["Si", 0.7878, 0.974, 0.0027], ["Si", 0.4767, 0.7599, 0.0015], ["Si", 0.7691, 0.4846, 0.9924], ["Mg", 0.1667, 0.3294, 0.7973], ["O", 0.9752, 0.2641, 0.6137], ["Mg", 0.2366, 0.8471, 0.9354], ["O", 0.1359, 0.7826, 0.6281], ["O", 0.9484, 0.3722, 0.6871], ["Mg", 0.7764, 0.1571, 0.6516], ["O", 0.5246, 0.063, 0.4713], ["O", 0.5346, 0.1165, 0.5628], ["O", 0.5348, 0.6907, 0.9628], ["Mg", 0.0874, 0.1059, 0.7103], ["O", 0.2768, 0.7231, 0.7047], ["Mg", 0.5721, 0.8256, 0.6269], ["Mg", 0.8923, 0.1089, 0.922], ["O", 0.8084, 0.4261, 0.5491], ["Mg", 0.3002, 0.9028, 0.8243], ["Mg", 0.4771, 0.3972, 0.6311], ["O", 0.6822, 0.4866, 0.704], ["Mg", 0.6555, 0.6797, 0.9204], ["Mg", 0.6448, 0.3802, 0.9083], ["O", 0.7125, 0.6078, 0.7933], ["Mg", 0.1847, 0.6088, 0.8272], ["O", 0.7481, 0.1003, 0.8801], ["Mg", 0.3192, 0.6823, 0.6488], ["O", 0.9986, 0.9318, 0.4756], ["Mg", 0.6468, 0.6431, 0.7349], ["O", 0.0909, 0.4594, 0.6301], ["O", 0.3084, 0.7265, 0.8117], ["O", 0.3199, 0.9428, 0.7636], ["O", 0.3187, 0.5292, 0.5326], ["Mg", 0.9559, 0.6654, 0.8578], ["O", 0.472, 0.9203, 0.8405], ["O", 0.1994, 0.9829, 0.8712], ["O", 0.581, 0.3597, 0.7674], ["Mg", 0.8427, 0.7829, 0.6071], ["O", 0.5096, 0.3823, 0.865], ["O", 0.616, 0.5846, 0.5544], ["O", 0.5499, 0.7866, 0.7542], ["O", 0.1465, 0.505, 0.7786], ["Si", 0.887, 0.9482, 0.6986], ["O", 0.6493, 0.0162, 0.6477], ["O", 0.0044, 0.9102, 0.7285], ["O", 0.6389, 0.7212, 0.672], ["Mg", 0.2888, 0.108, 0.9093], ["O", 0.8897, 0.3839, 0.448], ["O", 0.8729, 0.3763, 0.9847], ["O", 0.9541, 0.9552, 0.8975], ["O", 0.6121, 0.6285, 0.4395], ["Mg", 0.1649, 0.2562, 0.5255], ["Si", 0.6009, 0.3676, 0.7167], ["O", 0.4451, 0.4792, 0.4623], ["O", 0.3762, 0.7976, 0.9], ["O", 0.015, 0.9527, 0.8193], ["Mg", 0.9026, 0.3213, 0.5111], ["O", 0.3713, 0.8797, 0.4416], ["O", 0.6018, 0.1033, 0.7879], ["O", 0.847, 0.1921, 0.7845], ["O", 0.4576, 0.9539, 0.6919], ["O", 0.4259, 0.2178, 0.6321], ["Mg", 0.4057, 0.6625, 0.8595], ["O", 0.7583, 0.049, 0.96], ["O", 0.6422, 0.4224, 0.6117], ["Mg", 0.2197, 0.48, 0.5835], ["Si", 0.0486, 0.3305, 0.6522], ["O", 0.0102, 0.6315, 0.7192], ["O", 0.5723, 0.352, 0.5328], ["Mg", 0.6153, 0.8741, 0.7047], ["O", 0.3222, 0.2617, 0.559], ["Mg", 0.3947, 0.6369, 0.4886], ["Mg", 0.4632, 0.217, 0.7792], ["O", 0.365, 0.8621, 0.9875], ["Mg", 0.601, 0.1833, 0.508], ["Mg", 0.6259, 0.4567, 0.8202], ["O", 0.7484, 0.3666, 0.8544], ["O", 0.3039, 0.5087, 0.86], ["O", 0.2357, 0.6881, 0.466], ["O", 0.2207, 0.0192, 0.9581], ["O", 0.7637, 0.7663, 0.4787], ["O", 0.104, 0.6206, 0.5648], ["Mg", 0.585, 0.9239, 0.795], ["Si", 0.9607, 0.1417, 0.5848], ["O", 0.9045, 0.0988, 0.6912], ["O", 0.0949, 0.7466, 0.9605], ["O", 0.0705, 0.4055, 0.534], ["Si", 0.0145, 0.5673, 0.7658], ["Mg", 0.1118, 0.7837, 0.6994], ["O", 0.0148, 0.2306, 0.9447], ["Si", 0.1006, 0.7638, 0.5777], ["Mg", 0.3687, 0.8745, 0.5569], ["O", 0.739, 0.8433, 0.8175], ["Mg", 0.9679, 0.5505, 0.6684], ["Mg", 0.0047, 0.1354, 0.8088], ["Mg", 0.619, 0.0948, 0.9262], ["O", 0.4134, 0.776, 0.6078], ["O", 0.1231, 0.1239, 0.4466], ["O", 0.3281, 0.0292, 0.5893], ["Mg", 0.7783, 0.9187, 0.8778], ["O", 0.919, 0.4572, 0.7775], ["Mg", 0.3993, 0.378, 0.5109], ["Mg", 0.7022, 0.5645, 0.6469], ["Si", 0.4831, 0.9017, 0.8912], ["O", 0.9638, 0.8079, 0.5581], ["O", 0.1552, 0.2449, 0.6706], ["O", 0.9915, 0.6851, 0.798], ["Mg", 0.5232, 0.1167, 0.6737], ["O", 0.2864, 0.2815, 0.8931], ["O", 0.339, 0.3035, 0.8127], ["O", 0.7154, 0.5149, 0.9452], ["Mg", 0.9575, 0.4986, 0.5778], ["Si", 0.4027, 0.1566, 0.5843], ["Mg", 0.9197, 0.3982, 0.8398], ["Mg", 0.6715, 0.0195, 0.5861], ["Mg", 0.9333, 0.3061, 0.7454], ["Mg", 0.3217, 0.2758, 0.6856], ["O", 0.7681, 0.94, 0.7314], ["Mg", 0.7216, 0.1959, 0.8303], ["O", 0.188, 0.4804, 0.9504], ["O", 0.4679, 0.3792, 0.693], ["O", 0.5807, 0.645, 0.857], ["O", 0.2176, 0.9975, 0.6876], ["O", 0.1892, 0.8546, 0.5504], ["O", 0.5746, 0.2567, 0.9499], ["O", 0.3838, 0.375, 0.982], ["Mg", 0.0525, 0.9715, 0.5342], ["O", 0.689, 0.843, 0.5792], ["O", 0.8897, 0.8697, 0.9869], ["Si", 0.6626, 0.443, 0.5601], ["O", 0.4538, 0.0342, 0.9127], ["O", 0.3821, 0.1515, 0.724], ["O", 0.6626, 0.2324, 0.6995], ["Mg", 0.1025, 0.6081, 0.9235], ["O", 0.2713, 0.2838, 0.4764], ["Si", 0.3399, 0.0037, 0.7182], ["Si", 0.3618, 0.3679, 0.8598], ["Si", 0.0648, 0.916, 0.8667], ["O", 0.0883, 0.2114, 0.7588], ["Mg", 0.4408, 0.627, 0.5711], ["Mg", 0.3683, 0.7592, 0.7546], ["O", 0.7957, 0.7001, 0.8745], ["Mg", 0.9384, 0.7624, 0.4918], ["O", 0.8152, 0.1193, 0.5901], ["O", 0.0966, 0.767, 0.8739], ["O", 0.0305, 0.5154, 0.8759], ["O", 0.3615, 0.5258, 0.6188], ["Si", 0.7025, 0.7009, 0.8331], ["Mg", 0.1495, 0.5602, 0.5054], ["Mg", 0.1972, 0.9657, 0.6255], ["O", 0.0022, 0.1631, 0.535], ["O", 0.9987, 0.5955, 0.4713], ["O", 0.8861, 0.867, 0.6578], ["O", 0.6232, 0.8653, 0.9042], ["Mg", 0.7327, 0.119, 0.7464], ["O", 0.4654, 0.7596, 0.5238], ["O", 0.0516, 0.2755, 0.8451], ["Mg", 0.9156, 0.8509, 0.7814], ["Mg", 0.6432, 0.748, 0.5281], ["Mg", 0.1139, 0.3461, 0.9026], ["O", 0.7575, 0.226, 0.4804], ["O", 0.8649, 0.6033, 0.622], ["O", 0.0517, 0.0322, 0.5973]]}, "structure_after_r2scan": {"lattice_angstrom": [[10.88, 0.0, 0.0], [0.0, 10.88, 0.0], [0.0, 0.0, 31.749]], "sites_fractional": [["Si", 0.0275, 0.0073, 0.4324], ["Si", 0.2222, 0.2286, 0.431], ["Si", 0.9696, 0.5009, 0.4299], ["Si", 0.2729, 0.7673, 0.426], ["Si", 0.4699, 0.9875, 0.4317], ["Si", 0.7831, 0.2693, 0.4326], ["Si", 0.5182, 0.5165, 0.4211], ["Si", 0.7154, 0.7294, 0.4307], ["Si", 0.121, 0.3833, 0.3906], ["Si", 0.3665, 0.1259, 0.3871], ["Si", 0.1269, 0.8733, 0.3857], ["Si", 0.3796, 0.6302, 0.3809], ["Si", 0.6335, 0.3672, 0.3874], ["Si", 0.8815, 0.1209, 0.3902], ["Si", 0.6191, 0.8824, 0.3896], ["Si", 0.8614, 0.6295, 0.3853], ["Si", 0.0011, 0.2517, 0.345], ["Si", 0.2492, 0.9999, 0.3422], ["Si", 0.9978, 0.7493, 0.3435], ["Si", 0.248, 0.4992, 0.3435], ["Si", 0.499, 0.2476, 0.3444], ["Si", 0.7507, 0.0011, 0.3454], ["Si", 0.5061, 0.7569, 0.3415], ["Si", 0.7474, 0.4971, 0.342], ["Si", 0.125, 0.125, 0.2998], ["Si", 0.375, 0.375, 0.2998], ["Si", 0.125, 0.625, 0.2998], ["Si", 0.375, 0.875, 0.2998], ["Si", 0.625, 0.125, 0.2998], ["Si", 0.875, 0.375, 0.2998], ["Si", 0.625, 0.625, 0.2998], ["Si", 0.875, 0.875, 0.2998], ["Si", 0.0, 0.0, 0.257], ["Si", 0.25, 0.25, 0.257], ["Si", 0.0, 0.5, 0.257], ["Si", 0.25, 0.75, 0.257], ["Si", 0.5, 0.0, 0.257], ["Si", 0.75, 0.25, 0.257], ["Si", 0.5, 0.5, 0.257], ["Si", 0.75, 0.75, 0.257], ["Si", 0.125, 0.375, 0.2142], ["Si", 0.375, 0.125, 0.2142], ["Si", 0.125, 0.875, 0.2142], ["Si", 0.375, 0.625, 0.2142], ["Si", 0.625, 0.375, 0.2142], ["Si", 0.875, 0.125, 0.2142], ["Si", 0.625, 0.875, 0.2142], ["Si", 0.875, 0.625, 0.2142], ["Si", 0.0, 0.25, 0.1713], ["Si", 0.25, 0.0, 0.1713], ["Si", 0.0, 0.75, 0.1713], ["Si", 0.25, 0.5, 0.1713], ["Si", 0.5, 0.25, 0.1713], ["Si", 0.75, 0.0, 0.1713], ["Si", 0.5, 0.75, 0.1713], ["Si", 0.75, 0.5, 0.1713], ["Si", 0.125, 0.125, 0.1285], ["Si", 0.375, 0.375, 0.1285], ["Si", 0.125, 0.625, 0.1285], ["Si", 0.375, 0.875, 0.1285], ["Si", 0.625, 0.125, 0.1285], ["Si", 0.875, 0.375, 0.1285], ["Si", 0.625, 0.625, 0.1285], ["Si", 0.875, 0.875, 0.1285], ["Si", 0.9998, 0.0058, 0.0875], ["Si", 0.2529, 0.2447, 0.0838], ["Si", 0.001, 0.4981, 0.0831], ["Si", 0.2495, 0.7457, 0.0865], ["Si", 0.5045, 0.0008, 0.0848], ["Si", 0.7487, 0.2511, 0.0844], ["Si", 0.4967, 0.5025, 0.0847], ["Si", 0.752, 0.7455, 0.0837], ["Si", 0.1226, 0.3637, 0.0404], ["Si", 0.3904, 0.1307, 0.0389], ["Si", 0.1303, 0.8838, 0.048], ["Si", 0.3606, 0.6158, 0.0408], ["Si", 0.6275, 0.384, 0.0415], ["Si", 0.8791, 0.1263, 0.0424], ["Si", 0.6234, 0.8706, 0.0415], ["Si", 0.8797, 0.6245, 0.0373], ["Si", 0.9749, 0.2699, 0.9945], ["Si", 0.2744, 0.9815, 0.0042], ["Si", 0.9998, 0.7786, 0.003], ["Si", 0.2606, 0.4619, 0.9953], ["Si", 0.4948, 0.2831, 0.9951], ["Si", 0.782, 0.9726, 0.0037], ["Si", 0.4727, 0.7582, 0.0027], ["Si", 0.764, 0.4817, 0.9934], ["Mg", 0.1576, 0.3219, 0.7963], ["O", 0.9613, 0.2508, 0.6155], ["Mg", 0.2276, 0.8404, 0.9368], ["O", 0.1288, 0.7726, 0.6276], ["O", 0.9442, 0.3661, 0.6874], ["Mg", 0.7693, 0.1503, 0.6503], ["O", 0.5206, 0.057, 0.4725], ["O", 0.5299, 0.1089, 0.5633], ["O", 0.5297, 0.6895, 0.9636], ["Mg", 0.0783, 0.0959, 0.7103], ["O", 0.2664, 0.7133, 0.7042], ["Mg", 0.5664, 0.8117, 0.6264], ["Mg", 0.8814, 0.1073, 0.9225], ["O", 0.8049, 0.416, 0.55], ["Mg", 0.2874, 0.8933, 0.8239], ["Mg", 0.4709, 0.3873, 0.6306], ["O", 0.6751, 0.4764, 0.7047], ["Mg", 0.6473, 0.6744, 0.9206], ["Mg", 0.6383, 0.3733, 0.9083], ["O", 0.701, 0.5993, 0.7945], ["Mg", 0.1752, 0.5967, 0.828], ["O", 0.7361, 0.0983, 0.8806], ["Mg", 0.3095, 0.6723, 0.6483], ["O", 0.9961, 0.927, 0.4754], ["Mg", 0.6399, 0.6327, 0.7354], ["O", 0.0847, 0.4464, 0.6287], ["O", 0.2973, 0.7167, 0.8124], ["O", 0.3098, 0.9321, 0.7632], ["O", 0.3158, 0.5212, 0.5321], ["Mg", 0.9469, 0.6619, 0.8571], ["O", 0.4589, 0.9135, 0.8405], ["O", 0.187, 0.98, 0.8701], ["O", 0.5703, 0.3496, 0.7675], ["Mg", 0.8385, 0.7732, 0.6069], ["O", 0.5024, 0.3693, 0.8648], ["O", 0.6137, 0.5757, 0.5575], ["O", 0.5392, 0.7742, 0.7543], ["O", 0.1361, 0.499, 0.7787], ["Si", 0.879, 0.9388, 0.6986], ["O", 0.6437, 0.0066, 0.6478], ["O", 0.9972, 0.9048, 0.7288], ["O", 0.6326, 0.7093, 0.672], ["Mg", 0.2781, 0.1008, 0.9091], ["O", 0.8874, 0.3793, 0.4481], ["O", 0.8696, 0.3754, 0.9853], ["O", 0.9428, 0.9541, 0.898], ["O", 0.6098, 0.6249, 0.4407], ["Mg", 0.1614, 0.2467, 0.5243], ["Si", 0.5921, 0.358, 0.7167], ["O", 0.4451, 0.4734, 0.4624], ["O", 0.3656, 0.792, 0.9007], ["O", 0.9987, 0.9462, 0.8198], ["Mg", 0.8994, 0.3142, 0.5108], ["O", 0.3683, 0.8765, 0.4432], ["O", 0.5924, 0.0929, 0.7874], ["O", 0.8362, 0.1851, 0.7844], ["O", 0.4506, 0.9448, 0.6926], ["O", 0.4193, 0.2074, 0.6322], ["Mg", 0.3944, 0.6555, 0.8603], ["O", 0.7491, 0.0448, 0.9606], ["O", 0.639, 0.4075, 0.6128], ["Mg", 0.2153, 0.4658, 0.582], ["Si", 0.0407, 0.32, 0.6519], ["O", 0.0013, 0.6247, 0.7186], ["O", 0.5683, 0.3445, 0.5337], ["Mg", 0.6068, 0.8623, 0.7047], ["O", 0.3169, 0.2542, 0.5595], ["Mg", 0.3912, 0.6308, 0.4877], ["Mg", 0.4529, 0.2058, 0.7788], ["O", 0.3607, 0.86, 0.9885], ["Mg", 0.5996, 0.1766, 0.5082], ["Mg", 0.617, 0.4473, 0.82], ["O", 0.741, 0.3607, 0.8545], ["O", 0.298, 0.4985, 0.8596], ["O", 0.2315, 0.6855, 0.4667], ["O", 0.212, 0.0133, 0.9586], ["O", 0.7609, 0.761, 0.4793], ["O", 0.1018, 0.6113, 0.5646], ["Mg", 0.5709, 0.914, 0.7946], ["Si", 0.9536, 0.1313, 0.5846], ["O", 0.8926, 0.0894, 0.6913], ["O", 0.0858, 0.7424, 0.9619], ["O", 0.0683, 0.3962, 0.5342], ["Si", 0.0044, 0.5615, 0.7653], ["Mg", 0.1032, 0.7783, 0.6985], ["O", 0.0073, 0.2282, 0.9452], ["Si", 0.0956, 0.7543, 0.577], ["Mg", 0.3646, 0.8655, 0.5562], ["O", 0.7252, 0.836, 0.8182], ["Mg", 0.9661, 0.5426, 0.6674], ["Mg", 0.9941, 0.1296, 0.8087], ["Mg", 0.608, 0.0891, 0.927], ["O", 0.4059, 0.7667, 0.6078], ["O", 0.121, 0.121, 0.448], ["O", 0.323, 0.0204, 0.5889], ["Mg", 0.7669, 0.9171, 0.8774], ["O", 0.9098, 0.4507, 0.7771], ["Mg", 0.3973, 0.3712, 0.51], ["Mg", 0.6985, 0.5524, 0.647], ["Si", 0.4722, 0.8961, 0.8911], ["O", 0.9591, 0.7976, 0.5575], ["O", 0.147, 0.2339, 0.6702], ["O", 0.979, 0.6793, 0.7973], ["Mg", 0.5165, 0.1059, 0.6734], ["O", 0.278, 0.2745, 0.8935], ["O", 0.3292, 0.2929, 0.8128], ["O", 0.7085, 0.5096, 0.946], ["Mg", 0.9542, 0.4914, 0.577], ["Si", 0.3972, 0.148, 0.5841], ["Mg", 0.9108, 0.3937, 0.8391], ["Mg", 0.6646, 0.0076, 0.586], ["Mg", 0.9232, 0.2991, 0.745], ["Mg", 0.3145, 0.265, 0.6844], ["O", 0.7612, 0.9269, 0.732], ["Mg", 0.71, 0.1899, 0.8296], ["O", 0.1837, 0.4806, 0.9514], ["O", 0.4597, 0.3701, 0.6928], ["O", 0.5698, 0.6386, 0.8586], ["O", 0.2093, 0.9867, 0.6871], ["O", 0.1846, 0.8469, 0.5508], ["O", 0.5674, 0.2524, 0.9509], ["O", 0.3792, 0.3743, 0.9832], ["Mg", 0.0474, 0.9626, 0.534], ["O", 0.684, 0.8317, 0.5796], ["O", 0.886, 0.8699, 0.9885], ["Si", 0.6594, 0.4329, 0.5613], ["O", 0.4431, 0.0285, 0.9128], ["O", 0.3713, 0.1416, 0.724], ["O", 0.6534, 0.2229, 0.6997], ["Mg", 0.0878, 0.6027, 0.9254], ["O", 0.2702, 0.2791, 0.4763], ["Si", 0.3309, 0.9935, 0.7179], ["Si", 0.3543, 0.3577, 0.8595], ["Si", 0.0525, 0.9127, 0.867], ["O", 0.0777, 0.2031, 0.7587], ["Mg", 0.4347, 0.6176, 0.5709], ["Mg", 0.3568, 0.747, 0.7545], ["O", 0.7863, 0.6923, 0.8749], ["Mg", 0.9366, 0.7564, 0.4898], ["O", 0.8084, 0.1061, 0.5886], ["O", 0.0841, 0.7648, 0.8749], ["O", 0.0244, 0.5125, 0.8756], ["O", 0.3547, 0.5155, 0.6185], ["Si", 0.691, 0.6936, 0.834], ["Mg", 0.1473, 0.5518, 0.5047], ["Mg", 0.1918, 0.9556, 0.6246], ["O", 0.9975, 0.1556, 0.5355], ["O", 0.9959, 0.5873, 0.4718], ["O", 0.8808, 0.8545, 0.6585], ["O", 0.613, 0.8611, 0.9039], ["Mg", 0.7246, 0.1083, 0.746], ["O", 0.4628, 0.7495, 0.5243], ["O", 0.0423, 0.271, 0.8449], ["Mg", 0.9024, 0.8445, 0.7807], ["Mg", 0.6403, 0.7366, 0.5281], ["Mg", 0.1068, 0.3409, 0.9019], ["O", 0.7553, 0.221, 0.4804], ["O", 0.8603, 0.5935, 0.6218], ["O", 0.0447, 0.0223, 0.5976]]}, "definitions": "The barrier for holes is the channel's valence edge less the insulator's, and that for electrons is the insulator's conduction edge less the channel's. By our own rule, the glass's valence edge passes over one filled level for every 20 anions, which in oxides usually puts it 0.2 to 0.7 eV under the highest, and with nitrogen can put it further. Its conduction edge passes over up to as many empty levels that are spread over fewer than ten atoms.", "run_times": ["r²SCAN and HSE06 on the channel's crystal in our DFT code (8 atoms): 26 s on 16 vCPUs (Intel Xeon).", "melt, quench and vibrations of the glass with PET-MAD, 6 runs (132 atoms): 2,830 to 3,625 s each on 4 vCPUs (AMD EPYC).", "r²SCAN relaxation of the glass in our DFT code, 6 runs (132 atoms): 139 to 285 s each on 16 vCPUs (AMD EPYC, Intel Xeon).", "levels of the glass in our DFT code, once with HSE06 and twice with dielectric-dependent PBE0, 6 runs (132 atoms): 309 to 537 s each on 16 vCPUs (AMD EPYC, Intel Xeon).", "melt and quench of the insulator on the channel with PET-MAD, 9 runs (247 atoms): 826 to 21,298 s each on 16 vCPUs (AMD EPYC, Intel Xeon).", "r²SCAN relaxation of the stack in our DFT code, 9 runs (247 atoms): 110 to 315 s each on 16 vCPUs (AMD EPYC, Intel Xeon).", "melt and quench of the insulator on the channel with PET-MAD, with no result as it passed its time limit: 21,604 s on 16 vCPUs (AMD EPYC)."]}